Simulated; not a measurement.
{"formula": "RhSbP", "space_group": "P2_1/c", "property": "band gap under pressure", "method": {"name": "r²SCAN, from cells of slightly less and more volume with the shape and atoms relaxed, at 0 K", "program": "dft", "known_error": "In our tests of r²SCAN on nine mostly stiff crystals without moments, the gap's dE/d ln V was on average 1.0 eV from the measured one and its dE/dP 7 meV per GPa, though a soft crystal's error per GPa can be many times that."}, "notes": ["The slopes leave out spin–orbit coupling, which can change them."], "caution": "The crystal's structure or ground state is in some doubt; see the notes after the results.", "structure": {"cell": {"a": 6.239, "b": 6.199, "c": 6.256, "beta": 113.52}, "sites": [["Rh", "4e", 0.2058, 0.0158, 0.2032], ["Sb", "4e", 0.3421, 0.6237, 0.1402], ["P", "4e", 0.1488, 0.1364, 0.8273]], "relaxed_in": "r²SCAN", "starting_structure": "a calculated one from the Alexandria database"}, "values": {"gap_slope_with_pressure_meV_per_GPa": 8.6, "gap_slope_with_log_volume_eV": -1.22, "least_direct_gap_slope_with_log_volume_eV": -2.53, "hydrostatic_bulk_modulus_GPa": 142}, "ground_state": {"method": "r²SCAN", "program": "dft", "energy_above_hull_meV_per_atom": 0, "band_gap_eV": 0.54, "band_gap_with_spin_orbit_eV": 0.5, "magnetic_order": "none"}, "notes_on_the_results": {"notes": ["With 2% less and more volume (steps of 0.02 in ln V), and the shape and atoms relaxed, the pressure changes by +2.99 and −2.70 GPa, which is a bulk modulus of 142 GPa. Each 1% of volume changes a by 0.33%, b by 0.30% and c by 0.32%, and the angles too.", "The r²SCAN gap changes by +25 meV when squeezed and by −24 meV when stretched, so dE/d ln V is −1.22 eV and dE/dP is 8.6 meV per GPa.", "The least direct gap changes by +54 meV when squeezed and by −47 meV when stretched, so its dE/d ln V is −2.53 eV and its dE/dP is 17.7 meV per GPa.", "The remaining notes are on the crystal's structure and ground state.", "Without spin–orbit coupling, a narrow gap in r²SCAN of a compound of Sb, Te, Hg or Tl can be too wide as well as too narrow."]}, "run_times": {"this_property": ["r²SCAN relaxation in a fixed cell, 7 runs (12 atoms, 180 k-points): from 14 s (3 steps) to 26 s (5 steps) on 16 vCPUs (AMD EPYC), summing to 2.1 min.", "r²SCAN single point with band energies, 3 runs (12 atoms, 5×5×5 k-mesh, bands at 55 k-points): 10 to 14 s each on 16 vCPUs (AMD EPYC), summing to 34 s.", "Together these used 43 vCPU-minutes."]}}